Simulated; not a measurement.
{"formula": "RbCdRuBr6", "space_group": "C2", "property": "Mössbauer parameters", "of": {"nucleus": "99Ru"}, "method": {"name": "r²SCAN+rVV10", "program": "dft", "known_error": "In our tests its isomer shifts missed 11 measured ones by 0.06 mm/s on average, of a range of 1.9."}, "notes": ["The parameters are for atoms at rest. Velocities are for the γ ray of 89.4 keV. The coupling is eQVzz, for the excited level's tabulated quadrupole moment Q of +231 mb (Stone, IAEA, INDC(NDS)-0833, 2021).", "The hyperfine field rests on the calculated magnetic order, leaves out its orbital and dipolar parts, which can be as large, and isn't given as a value. In our tests on two oxides, with parallel spins, it was 0.9 and 2.9 times the measured one.", "The isomer shift is against Ru metal, from the density at the nucleus by a straight line that is fitted to the measured shifts of 11 sites. Four of those are complex ions, which we calculated in salts of our own choice. We haven't compared this nucleus's calculated couplings with measured ones.", "The gradients are those of the magnetic state, whose order, uneven filling of the orbitals or slight distortion can give a site a gradient or an asymmetry that the structure's symmetry forbids.", "The gradient at Ru depends on how its open d shell is filled, which spin–orbit coupling, left out here, can change. In our tests on four salts of Fe with nearly degenerate d orbitals, the splittings were mostly 1.6 to 3 times too large.", "The remaining notes are on the crystal's structure and ground state.", "Without a U, the gap in r²SCAN+rVV10 of a compound with moments on an open d shell can be several times too narrow.", "r²SCAN+rVV10 can choose the wrong magnetic order, or give one to a crystal that really has none."], "caution": "The crystal's structure or ground state is in some doubt; see the notes after the results.", "structure": {"cell": {"a": 15.837, "b": 11.573, "c": 7.03, "beta": 113.97}, "sites": [["Rb", "2a", 0, 0, 0], ["Rb", "2b", 0, 0.4253, 0.5], ["Cd", "4c", 0.2434, 0.7881, 0.6983], ["Ru", "4c", 0.2462, 0.1281, 0.7838], ["Br", "4c", 0.1391, 0.253, 0.8816], ["Br", "4c", 0.1399, 0.152, 0.4076], ["Br", "4c", 0.1492, 0.9594, 0.7942], ["Br", "4c", 0.1499, 0.4867, 0.2854], ["Br", "4c", 0.1499, 0.626, 0.8312], ["Br", "4c", 0.158, 0.7898, 0.27]], "relaxed_in": "r²SCAN+rVV10", "starting_structure": "a calculated one from the Alexandria database"}, "values": {"sites": {"Ru": {"isomer_shift_mm_per_s": -0.69, "quadrupole_coupling_mm_per_s": 1.28, "Vzz_1e21_V_per_m2": 16.5, "asymmetry": 0.22, "Vzz_axis": "at 50° to its shortest bond (to Br)", "contact_hyperfine_field_T": null}}}, "ground_state": {"method": "r²SCAN+rVV10", "program": "dft", "energy_above_hull_meV_per_atom": 60, "magnetic_order": "ferromagnetic", "kind_of_order_is_decided_in_this_method": false}, "notes_on_the_results": {"notes": ["At Ru the calculation gives a contact hyperfine field of −18.5 T, counted as positive along the crystal's net spin moment.", "By Löwdin's projections, Ru's d orbitals hold 6.90 electrons, and dxy + dx²−y² − (dxz + dyz)/2 − dz² is +0.51, with z along the axis of Vzz. These counts move charge from anions to cations, so they compare only between sites with like neighbours, and to about 0.03 electron. A positive imbalance makes Vzz more positive, but uneven p orbitals, which aren't counted, often outweigh it.", "The remaining notes are on the crystal's structure and ground state.", "The crystal's relaxation began in space group P312 with 9 atoms in the primitive cell, and didn't keep that symmetry.", "The ground state leaves out spin–orbit coupling, which is strong on Ru, and can change or remove the moments, and with them the order and any gap."]}, "run_times": {"this_property": ["r²SCAN+rVV10 single point with electric field gradients (36 atoms, 48 k-points, spin-polarised): 9.2 min on 16 vCPUs (Intel Xeon).", "r²SCAN+rVV10 single point (36 atoms, 48 k-points, spin-polarised): 12 min on 16 vCPUs (Intel Xeon).", "Together these used 5.7 vCPU-hours."]}}